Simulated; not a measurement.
{"material": "amorphous SiO₂/largely crystalline HfO₂ with an oxide layer of Te, at 10.9×10¹⁴ cations/cm²", "family": "thinner and thicker dipole layers between amorphous silica and largely crystalline hafnia", "design": {"dopant": "Te", "codopant": null, "share": 50, "cations": 12}, "added_cations_1e14_per_cm2": {"Te": 10.88}, "method": "Learned potentials made this structure. NEP89 quenched the two films, and PET-MAD relaxed them, and then, with every mass set to 25 u, melted the middle of the stack at 5000 K, held it at 3200 K for 4.5 ps, cooled it to 1400 K in 9 ps and then to 100 K, and relaxed it. r²SCAN at 500 eV (PAW, Γ point, dipole correction) then relaxed it for up to 12 steps, towards 0.12 eV/Å. Atoms tagged 0 stayed where the potentials put them, and those tagged 2 moved as one body. The undoped stacks' and crystalline oxides' values were calculated beforehand in the DFT code, with the same PAW files. A threshold shift is the vacuum step of a blank, which is the same stack with a layer of HfO₂, less this stack's. The blank's layer has as many cations as this one. What HSE06 adds to the blank is taken from a blank with eight. No cell was tested for whether bonds still join the silica to the hafnia.", "check_against_measurements": "At this dose the method failed its check. With La, Al and Y, mean shifts from the blank were 0.37 V off, where predicting no shift gives 0.29, though the three came out in the measured order. From the stack with no layer, which wasn't the check's zero, they were 0.20 V off. The measured values were interpolated or scaled from other doses, and the other elements and quantities are unchecked at this one. No measured shift was compared for Te.", "limits": "There is no silicon channel, gate metal or fixed charge, and the layer was put at the interface by hand. The potentials have no explicit long-range electrostatics. PET-MAD's energies favour large dipoles more than r²SCAN's do, so it probably exaggerates differences between layers. The slab's free faces can set its gap. The melt's height is fixed by an assumed volume for each oxide, which the added thickness mostly repeats.", "note": "This is one small glass. Its step scatters from glass to glass by 0.6 to 1.2 V, depending on the layer, so only the mean of many is a prediction. A state's shares are as the DFT code divides it among the atoms, and another division would give other shares.", "zero_of_the_shifts": "The blank only adds HfO₂ to HfO₂, which should shift nothing, yet its vacuum step lies 0.41 ± 0.05 V from that of the stack with no layer, for an unknown cause. So the zero of these shifts is unsure by about that much, and those from the blank were mostly more negative than the measured ones.", "threshold_shift_of_all_cells_V": {"mean": -0.941, "standard_error": 0.08, "cells": 128, "mean_from_the_stack_with_no_layer": -0.531}, "r2SCAN": {"vacuum_step_hafnia_less_silica_eV": -1.898, "slab_gap_eV": 3.223, "highest_filled_state_shares": {"O": 0.86, "Si": 0.01, "Hf": 0.0, "Te": 0.12}, "lowest_empty_state_shares": {"O": 0.44, "Si": 0.0, "Hf": 0.17, "Te": 0.39}, "threshold_shift_V": -0.352, "largest_force_left_eV_per_angstrom": 1.284, "dopants": {"Te": {"effective_coordination_number": 3.34, "oxygen_bond_angstrom": 1.929, "share_of_its_oxygens_on_Si": 0.15, "share_of_its_oxygens_on_Hf": 0.64}}, "Si_O_Si_bridges": 44, "oxygens_on_one_Si": 8, "O_O_bonds": 0}, "structure_from_the_learned_potentials": {"cell_angstrom": [10.5, 10.5, 32.0], "elements": "O O O O O Si Si Si Si O Si Si O O O O O O O O Si Si O O Si Si O O O O Si O O Si Si O O Si O O Si Si Si Si O Si O O O O O O Si Si O O O Si O O O O O Si O O O O O Si O O Hf O Hf Hf Hf Hf O O O O O O O O O O O Hf O O O O O O O O O O O O O O Hf Hf Hf O O O O O Hf Hf Hf O O O O O Hf Hf Hf Hf Hf Hf O Hf O Hf Hf O O O O O Hf Hf O O Hf O O O Te O O O O Te O O O O O Te O O O Te O O O Te Te O Te O Te O Te Te O O O Te O O Te O", "tags": "011010011110010011100101011000111100001111111011100001110000000000111001221111211121211221222121121212211212212121211212122122221122111121222112111111111111111111111111111111111111", "positions_angstrom": [[1.5, 6.109, 8.73], [6.269, 5.027, 12.866], [1.204, 10.064, 11.554], [9.453, 1.032, 5.403], [9.47, 8.796, 11.508], [4.208, 8.184, 6.408], [9.647, 2.476, 6.198], [9.436, 7.194, 11.659], [10.469, 9.647, 10.564], [3.706, 9.608, 10.739], [7.277, 4.267, 9.69], [3.072, 6.487, 8.597], [7.533, 4.379, 8.099], [9.663, 3.739, 16.047], [8.498, 3.562, 5.784], [2.8, 2.696, 7.722], [2.138, 1.543, 9.965], [5.402, 10.059, 18.027], [0.659, 6.746, 15.647], [9.347, 2.106, 7.761], [7.524, 4.675, 6.513], [8.934, 3.073, 11.889], [7.769, 8.031, 7.842], [8.835, 6.666, 17.372], [6.704, 9.218, 7.872], [0.278, 7.11, 9.05], [7.96, 6.841, 12.187], [3.265, 4.152, 5.638], [8.193, 6.123, 6.128], [9.105, 8.671, 5.602], [2.651, 9.418, 11.943], [4.973, 2.86, 12.383], [9.516, 0.288, 9.846], [6.132, 2.189, 11.429], [9.963, 10.041, 5.914], [0.976, 9.902, 5.395], [5.645, 8.907, 6.687], [2.952, 1.328, 8.587], [5.751, 0.66, 11.126], [10.274, 2.183, 11.647], [6.548, 6.22, 11.786], [3.768, 6.726, 11.678], [2.455, 0.168, 14.666], [4.821, 4.319, 13.138], [9.772, 6.552, 10.198], [2.338, 2.895, 6.165], [7.598, 2.144, 12.137], [5.307, 7.252, 11.923], [6.619, 5.636, 10.267], [3.351, 7.867, 7.761], [0.69, 3.065, 6.033], [9.98, 10.101, 7.537], [4.397, 5.188, 6.276], [4.976, 10.277, 10.022], [5.919, 9.178, 9.307], [3.695, 5.275, 12.434], [5.934, 4.643, 6.073], [2.359, 10.478, 6.01], [3.961, 5.355, 7.844], [3.424, 9.337, 5.588], [2.252, 0.192, 7.642], [2.692, 1.472, 5.415], [4.458, 0.77, 8.85], [8.807, 7.499, 6.735], [10.143, 7.243, 7.598], [4.354, 6.725, 5.661], [0.704, 8.603, 9.542], [8.623, 3.958, 10.557], [6.257, 3.038, 10.041], [9.003, 0.622, 8.318], [7.481, 0.161, 7.888], [3.622, 6.602, 10.095], [3.921, 4.967, 26.176], [5.071, 3.216, 26.601], [8.166, 8.519, 22.488], [4.588, 3.809, 16.648], [2.571, 4.793, 18.996], [0.349, 10.151, 21.242], [10.321, 3.226, 26.605], [2.231, 0.834, 20.743], [4.022, 6.69, 22.724], [1.607, 3.216, 22.953], [2.629, 3.224, 26.552], [1.448, 4.282, 10.688], [5.392, 4.968, 24.787], [10.222, 1.571, 21.392], [9.307, 6.769, 22.738], [5.391, 8.469, 24.785], [10.318, 10.225, 26.6], [1.182, 3.042, 15.745], [7.876, 10.223, 26.55], [7.918, 8.473, 24.593], [5.392, 1.471, 24.782], [6.283, 4.722, 20.952], [2.626, 10.221, 26.548], [6.716, 10.217, 22.894], [3.714, 5.657, 20.483], [2.67, 1.476, 24.593], [4.318, 8.546, 20.963], [2.669, 8.475, 24.588], [9.298, 10.18, 22.723], [5.068, 10.22, 26.597], [5.066, 6.718, 26.6], [9.509, 8.515, 20.865], [5.396, 6.726, 21.123], [1.257, 10.226, 25.075], [2.761, 1.588, 22.493], [7.92, 4.972, 24.595], [10.317, 6.722, 26.601], [9.724, 1.462, 14.628], [7.875, 6.726, 26.551], [9.31, 2.88, 19.117], [6.51, 3.22, 25.075], [8.474, 1.61, 22.581], [1.26, 3.226, 25.077], [6.093, 6.754, 19.189], [6.744, 6.663, 22.791], [7.921, 1.475, 24.594], [7.567, 1.38, 20.815], [7.878, 3.223, 26.552], [2.826, 4.978, 22.373], [3.919, 8.469, 26.173], [9.169, 8.473, 26.178], [7.909, 4.881, 22.438], [6.506, 6.72, 25.076], [9.172, 4.972, 26.179], [2.625, 6.725, 26.544], [3.924, 1.469, 26.176], [0.749, 1.589, 17.073], [10.369, 3.481, 20.744], [6.508, 10.221, 25.075], [0.141, 8.475, 24.788], [3.919, 3.226, 21.93], [6.903, 3.143, 22.971], [1.554, 10.236, 22.972], [6.652, 2.698, 18.718], [9.173, 1.475, 26.18], [2.902, 8.461, 22.496], [0.142, 1.478, 24.789], [2.67, 4.97, 24.591], [1.255, 6.724, 25.072], [1.472, 6.687, 22.867], [3.142, 10.218, 13.266], [0.141, 4.974, 24.786], [8.124, 1.476, 18.842], [8.017, 1.493, 16.69], [5.004, 1.906, 16.42], [9.066, 3.888, 13.287], [10.499, 6.612, 12.759], [1.798, 1.156, 18.663], [9.142, 5.149, 20.774], [8.748, 9.164, 14.661], [6.746, 8.555, 21.022], [9.369, 3.458, 22.598], [0.328, 0.074, 19.184], [5.319, 0.053, 16.281], [1.012, 4.501, 14.294], [4.514, 4.155, 14.702], [1.019, 5.902, 18.371], [0.072, 6.825, 21.244], [1.044, 9.86, 14.811], [2.242, 1.764, 14.678], [3.433, 10.18, 15.905], [5.53, 10.088, 21.296], [5.743, 6.629, 17.396], [3.986, 5.826, 17.546], [10.035, 5.656, 14.376], [2.697, 7.812, 12.245], [1.654, 2.709, 11.487], [1.497, 2.961, 19.358], [9.819, 10.207, 15.659], [0.049, 7.253, 17.403], [4.308, 3.532, 18.959], [1.562, 8.453, 21.031], [2.556, 3.788, 16.98], [8.339, 2.711, 15.201], [1.433, 4.838, 20.87], [6.314, 4.902, 16.87], [5.521, 3.033, 20.365], [4.093, 10.374, 22.636]]}, "structure_after_r2SCAN": {"cell_angstrom": [10.5, 10.5, 32.0], "elements": "O O O O O Si Si Si Si O Si Si O O O O O O O O Si Si O O Si Si O O O O Si O O Si Si O O Si O O Si Si Si Si O Si O O O O O O Si Si O O O Si O O O O O Si O O O O O Si O O Hf O Hf Hf Hf Hf O O O O O O O O O O O Hf O O O O O O O O O O O O O O Hf Hf Hf O O O O O Hf Hf Hf O O O O O Hf Hf Hf Hf Hf Hf O Hf O Hf Hf O O O O O Hf Hf O O Hf O O O Te O O O O Te O O O O O Te O O O Te O O O Te Te O Te O Te O Te Te O O O Te O O Te O", "tags": "011010011110010011100101011000111100001111111011100001110000000000111001221111211121211221222121121212211212212121211212122122221122111121222112111111111111111111111111111111111111", "positions_angstrom": [[1.5, 6.109, 8.73], [6.294, 4.996, 12.881], [1.204, 10.033, 11.544], [9.453, 1.032, 5.403], [9.444, 8.802, 11.494], [4.208, 8.184, 6.408], [9.647, 2.476, 6.198], [9.446, 7.197, 11.622], [10.458, 9.648, 10.557], [3.737, 9.643, 10.789], [7.328, 4.254, 9.689], [3.072, 6.487, 8.597], [7.533, 4.379, 8.099], [9.7, 3.934, 15.991], [8.498, 3.562, 5.784], [2.8, 2.696, 7.722], [2.137, 1.547, 9.967], [5.395, 9.794, 17.68], [1.354, 6.719, 15.313], [9.347, 2.106, 7.761], [7.524, 4.675, 6.513], [8.989, 3.1, 11.893], [7.769, 8.031, 7.842], [9.706, 7.709, 16.806], [6.704, 9.218, 7.872], [0.276, 7.107, 9.042], [8.008, 6.805, 12.223], [3.265, 4.152, 5.638], [8.193, 6.123, 6.128], [9.105, 8.671, 5.602], [2.638, 9.362, 11.929], [5.008, 2.825, 12.306], [9.525, 0.302, 9.845], [6.207, 2.161, 11.404], [9.963, 10.041, 5.914], [0.976, 9.902, 5.395], [5.645, 8.907, 6.687], [2.952, 1.328, 8.587], [5.846, 0.63, 11.094], [10.335, 2.213, 11.676], [6.59, 6.192, 11.81], [3.808, 6.69, 11.649], [2.231, 0.05, 14.648], [4.849, 4.264, 13.082], [9.726, 6.559, 10.154], [2.338, 2.895, 6.165], [7.651, 2.174, 12.163], [5.341, 7.221, 11.93], [6.662, 5.607, 10.294], [3.351, 7.867, 7.761], [0.69, 3.065, 6.033], [9.98, 10.101, 7.537], [4.397, 5.188, 6.276], [4.995, 10.277, 10.018], [5.907, 9.158, 9.297], [3.735, 5.231, 12.383], [5.934, 4.643, 6.073], [2.359, 10.478, 6.01], [3.961, 5.355, 7.844], [3.424, 9.337, 5.588], [2.252, 0.192, 7.642], [2.692, 1.472, 5.415], [4.458, 0.77, 8.85], [8.807, 7.499, 6.735], [10.143, 7.243, 7.598], [4.354, 6.725, 5.661], [0.697, 8.596, 9.547], [8.682, 3.956, 10.544], [6.34, 2.998, 10.013], [9.003, 0.622, 8.318], [7.481, 0.161, 7.888], [3.666, 6.587, 10.071], [3.695, 4.828, 25.992], [4.845, 3.077, 26.417], [7.994, 8.396, 22.32], [4.566, 3.692, 16.56], [2.476, 4.7, 18.826], [0.18, 10.006, 21.059], [10.095, 3.087, 26.421], [2.08, 0.763, 20.609], [3.852, 6.57, 22.546], [1.337, 3.066, 22.696], [2.403, 3.085, 26.368], [1.441, 4.301, 10.646], [5.165, 4.829, 24.603], [9.992, 1.391, 21.194], [9.125, 6.648, 22.549], [5.164, 8.33, 24.6], [10.091, 10.086, 26.416], [1.103, 2.965, 15.619], [7.65, 10.084, 26.366], [7.692, 8.334, 24.409], [5.166, 1.332, 24.598], [6.255, 4.62, 20.715], [2.4, 10.082, 26.363], [6.527, 10.128, 22.69], [3.638, 5.476, 20.334], [2.444, 1.337, 24.408], [4.156, 8.41, 20.785], [2.442, 8.336, 24.404], [9.104, 10.048, 22.578], [4.842, 10.081, 26.413], [4.84, 6.579, 26.416], [9.333, 8.396, 20.712], [5.253, 6.608, 20.957], [1.03, 10.087, 24.89], [2.644, 1.49, 22.346], [7.693, 4.833, 24.411], [10.091, 6.583, 26.417], [9.732, 1.643, 14.65], [7.648, 6.587, 26.366], [9.23, 2.856, 19.051], [6.284, 3.081, 24.891], [8.258, 1.46, 22.399], [1.034, 3.087, 24.892], [5.896, 6.721, 19.008], [6.567, 6.518, 22.621], [7.695, 1.336, 24.41], [7.341, 1.418, 20.623], [7.652, 3.084, 26.368], [2.691, 4.86, 22.207], [3.693, 8.33, 25.989], [8.943, 8.334, 25.994], [7.751, 4.736, 22.287], [6.28, 6.58, 24.892], [8.946, 4.833, 25.995], [2.399, 6.586, 26.359], [3.698, 1.33, 25.992], [0.691, 1.553, 17.002], [10.329, 3.323, 20.716], [6.281, 10.082, 24.891], [-0.086, 8.336, 24.604], [3.762, 3.12, 21.928], [6.689, 3.03, 22.791], [1.353, 10.089, 22.797], [6.578, 2.674, 18.549], [8.947, 1.336, 25.995], [2.713, 8.351, 22.31], [-0.084, 1.339, 24.604], [2.444, 4.831, 24.406], [1.028, 6.585, 24.888], [1.274, 6.564, 22.678], [3.034, 10.059, 13.332], [-0.086, 4.835, 24.602], [8.086, 1.474, 18.655], [8.054, 1.709, 16.637], [4.94, 1.773, 16.335], [9.104, 3.966, 13.274], [10.614, 6.652, 12.637], [1.745, 1.066, 18.546], [9.114, 5.014, 20.676], [8.342, 9.641, 14.579], [6.567, 8.434, 20.872], [9.171, 3.289, 22.472], [0.286, -0.043, 19.003], [5.139, -0.068, 16.007], [1.141, 4.424, 14.121], [4.515, 4.04, 14.623], [1.152, 6.037, 18.162], [-0.124, 6.676, 21.033], [0.795, 9.795, 14.856], [2.113, 1.653, 14.562], [3.205, 10.119, 15.919], [5.339, 9.951, 21.1], [5.555, 6.606, 17.218], [3.85, 5.785, 17.356], [10.395, 5.789, 14.333], [2.709, 7.754, 12.186], [1.703, 2.752, 11.459], [1.435, 2.862, 19.245], [9.532, 10.329, 15.668], [0.998, 7.558, 17.025], [4.246, 3.491, 18.766], [1.447, 8.381, 20.823], [2.526, 3.687, 16.84], [8.379, 2.956, 15.098], [1.32, 4.779, 20.68], [6.228, 4.901, 16.783], [5.488, 2.944, 20.14], [3.929, 10.223, 22.464]]}, "run_times": ["melt and quench of 2 cells with the learned potential PET-MAD, 64 runs (180 atoms): 2,871 to 10,060 s each on 4 vCPUs (AMD EPYC, Intel Xeon).", "r²SCAN relaxation, 128 runs (180 atoms): 181 to 1,734 s each on 16 vCPUs (AMD EPYC, Intel Xeon).", "HSE06 single point, 4 runs (180 atoms): 1,315 to 2,470 s each on 16 vCPUs (Intel Xeon)."]}